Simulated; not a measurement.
{"series": "Wet etching of SiH₂(SiH₃)–OH, with 3 further water molecules", "what_changes": "the etchant", "about": "These values are gathered from the members' own records, and the series may have further members that aren't given here. A pair of members is compared in the methods that have both. The methods disagree on it if two put it in opposite orders, each by more than any stated margin, and it's otherwise too close to tell if one is within that margin. Signs are counted likewise. A percentage is null where the mean size is within the margin. Agreement between methods doesn't show that they're right.", "quantities": [{"quantity": "the free-energy barrier at 25 °C, in kJ/mol, as the largest rise from the separate reactants, their complex or an intermediate", "methods_and_checks": ["Each cluster is a free molecule, whose name gives the bond that breaks after a dash, or as atoms 1 and 2 of its SMILES, and one step's rate isn't a film's etch rate. The functionals' values are def2-TZVPD single points by PySCF 2.15.1, in SMD water unless another continuum is named, on B3LYP-D4's structures, which a learned potential proposed, and with B3LYP-D4's vibrations. Any CCSD(T) is Psi4 1.11's DLPNO, with MP2's correction to the basis limit and ωB97M-V's solvation. The separate reactants are the cluster alone, and the etchant with its waters, each at 1 mol/L but for water, which is pure. Every method's barrier is along the path whose top is the lowest found by ωB97M-V, though it may start from a minimum beside that path, and every method's highest free energy is on that same path, which needn't be the lowest by the other methods. These calculations missed their check against measurements. ωB97M-V's barriers are 13 kJ/mol (17%) off on average for molecules in water, and order 49 of 53 clearly different pairs rightly, but its differences are about as far off as the measured ones are large. Against films' etch rates it's 27 kJ/mol (30%) off for Si, Ge and their compounds, and 44 (54%) too low for metals' oxides. It orders only 24 of 35 clear pairs of films rightly, and wrongly makes nitride faster than silica in dilute HF, and Ge slower than Si in H₂O₂.", {"for": ["OH⁻", "water, helped by H₃PO₄"], "about": "Water's own path also runs in such a bath, so a barrier above water's doesn't mean that this etchant slows the step."}, {"for": ["HF with H₃O⁺"], "about": "The etchant's parts start together, and the cost of bringing them together from a dilute bath is left out."}], "members": [{"member": "water", "note": "Associative.", "ωB97M-V": 95.7, "PBE0-D3(BJ)": 88.3, "r²SCAN-D4": 81.9, "LC-ωPBE-D3(BJ)": 92.8, "CCSD(T)": 111.7, "ωB97M-V in C-PCM": 103.7}, {"member": "OH⁻", "note": "Associative.", "ωB97M-V": 50.4, "PBE0-D3(BJ)": 53.3, "r²SCAN-D4": 50.6, "LC-ωPBE-D3(BJ)": 51.7, "CCSD(T)": 58.9, "ωB97M-V in C-PCM": 48.1}, {"member": "HF", "note": "Associative.", "ωB97M-V": 57.4, "PBE0-D3(BJ)": 54.2, "r²SCAN-D4": 48.0, "LC-ωPBE-D3(BJ)": 56.9, "CCSD(T)": 71.2, "ωB97M-V in C-PCM": 65.3}, {"member": "F⁻", "note": "Associative. Its record lists a doubt.", "ωB97M-V": 88.3, "PBE0-D3(BJ)": 86.7, "r²SCAN-D4": 81.4, "LC-ωPBE-D3(BJ)": 93.5, "CCSD(T)": 89.3, "ωB97M-V in C-PCM": 93.4}, {"member": "HF₂⁻", "note": "Associative.", "ωB97M-V": 64.5, "PBE0-D3(BJ)": 64.5, "r²SCAN-D4": 54.3, "LC-ωPBE-D3(BJ)": 70.8, "CCSD(T)": 74.5}, {"member": "HF with H₃O⁺", "note": "Associative. Its zero leaves out the coming together of HF and H₃O⁺ from a dilute bath, whose free energy is +21 kJ/mol by ωB97M-V at 1 mol/L, from three waters round each.", "ωB97M-V": 45.8, "PBE0-D3(BJ)": 46.8, "r²SCAN-D4": 44.5, "LC-ωPBE-D3(BJ)": 45.9, "CCSD(T)": 55.4, "ωB97M-V in C-PCM": 51.1}, {"member": "H₃PO₄", "note": "Associative. Its record lists a doubt.", "ωB97M-V": 52.8, "PBE0-D3(BJ)": 50.3, "r²SCAN-D4": 49.6, "LC-ωPBE-D3(BJ)": 49.5, "ωB97M-V in C-PCM": 53.4}, {"member": "water, helped by H₃PO₄", "note": "Associative.", "ωB97M-V": 62.5, "PBE0-D3(BJ)": 61.2, "r²SCAN-D4": 62.5, "LC-ωPBE-D3(BJ)": 58.9, "ωB97M-V in C-PCM": 70.7}]}, {"quantity": "the path's highest free energy above the separate reactants at 25 °C, in kJ/mol", "methods_and_checks": ["Each cluster is a free molecule, whose name gives the bond that breaks after a dash, or as atoms 1 and 2 of its SMILES, and one step's rate isn't a film's etch rate. The functionals' values are def2-TZVPD single points by PySCF 2.15.1, in SMD water unless another continuum is named, on B3LYP-D4's structures, which a learned potential proposed, and with B3LYP-D4's vibrations. Any CCSD(T) is Psi4 1.11's DLPNO, with MP2's correction to the basis limit and ωB97M-V's solvation. The separate reactants are the cluster alone, and the etchant with its waters, each at 1 mol/L but for water, which is pure. Every method's barrier is along the path whose top is the lowest found by ωB97M-V, though it may start from a minimum beside that path, and every method's highest free energy is on that same path, which needn't be the lowest by the other methods. These calculations missed their check against measurements. ωB97M-V's barriers are 13 kJ/mol (17%) off on average for molecules in water, and order 49 of 53 clearly different pairs rightly, but its differences are about as far off as the measured ones are large. Against films' etch rates it's 27 kJ/mol (30%) off for Si, Ge and their compounds, and 44 (54%) too low for metals' oxides. It orders only 24 of 35 clear pairs of films rightly, and wrongly makes nitride faster than silica in dilute HF, and Ge slower than Si in H₂O₂.", {"for": ["OH⁻", "water, helped by H₃PO₄"], "about": "Water's own path also runs in such a bath, so a barrier above water's doesn't mean that this etchant slows the step."}, {"for": ["HF with H₃O⁺"], "about": "The etchant's parts start together, and the cost of bringing them together from a dilute bath is left out."}], "members": [{"member": "water", "ωB97M-V": 95.7, "PBE0-D3(BJ)": 88.3, "r²SCAN-D4": 81.9, "LC-ωPBE-D3(BJ)": 92.8, "CCSD(T)": 111.7, "ωB97M-V in C-PCM": 103.7}, {"member": "OH⁻", "PBE0-D3(BJ)": 42.1, "r²SCAN-D4": 33.5, "LC-ωPBE-D3(BJ)": 47.5, "CCSD(T)": 46.9, "ωB97M-V in C-PCM": 33.5}, {"member": "HF", "ωB97M-V": 57.4, "PBE0-D3(BJ)": 54.2, "r²SCAN-D4": 48.0, "LC-ωPBE-D3(BJ)": 56.9, "CCSD(T)": 71.2, "ωB97M-V in C-PCM": 65.3}, {"member": "F⁻", "ωB97M-V": 88.3, "PBE0-D3(BJ)": 86.7, "r²SCAN-D4": 81.4, "LC-ωPBE-D3(BJ)": 93.5, "CCSD(T)": 89.3, "ωB97M-V in C-PCM": 93.4}, {"member": "HF₂⁻", "ωB97M-V": 64.5, "PBE0-D3(BJ)": 64.5, "r²SCAN-D4": 54.3, "LC-ωPBE-D3(BJ)": 70.8, "CCSD(T)": 74.5}, {"member": "HF with H₃O⁺", "ωB97M-V": 45.8, "PBE0-D3(BJ)": 46.8, "r²SCAN-D4": 44.5, "LC-ωPBE-D3(BJ)": 45.9, "CCSD(T)": 55.4, "ωB97M-V in C-PCM": 51.1}, {"member": "H₃PO₄", "ωB97M-V": 52.8, "PBE0-D3(BJ)": 50.3, "r²SCAN-D4": 49.6, "LC-ωPBE-D3(BJ)": 49.5, "ωB97M-V in C-PCM": 53.4}, {"member": "water, helped by H₃PO₄", "ωB97M-V": 62.5, "PBE0-D3(BJ)": 61.2, "r²SCAN-D4": 62.5, "LC-ωPBE-D3(BJ)": 58.9, "ωB97M-V in C-PCM": 70.7}]}, {"quantity": "the free energy of the whole reaction with the neutral reagent, between separate molecules with no explicit water at 25 °C, in kJ/mol", "methods_and_checks": ["Each cluster is a free molecule, whose name gives the bond that breaks after a dash, or as atoms 1 and 2 of its SMILES, and one step's rate isn't a film's etch rate. The functionals' values are def2-TZVPD single points by PySCF 2.15.1, in SMD water unless another continuum is named, on B3LYP-D4's structures, which a learned potential proposed, and with B3LYP-D4's vibrations. Any CCSD(T) is Psi4 1.11's DLPNO, with MP2's correction to the basis limit and ωB97M-V's solvation. The separate reactants are the cluster alone, and the etchant with its waters, each at 1 mol/L but for water, which is pure.", "Against eight measured equilibria, ωB97M-V's net reactions are 28 kJ/mol (109%) too favourable for the four in which HF replaces a borate's OH, and 6 (47%) off on average for the rest.", {"for": ["HF"], "about": "Against the NBS tables (Wagman et al., J. Phys. Chem. Ref. Data 11, Suppl. 2, 1982), ωB97M-V in SMD hydrates a lone HF 14 kJ/mol (43%) too weakly, and a water 4 kJ/mol (16%) too strongly, which by itself makes the side with HF too high."}], "members": [{"member": "HF", "ωB97M-V": -32.1, "PBE0-D3(BJ)": -30.2, "r²SCAN-D4": -33.4, "LC-ωPBE-D3(BJ)": -30.9, "CCSD(T)": -31.8, "ωB97M-V in C-PCM": -29.2}, {"member": "H₃PO₄", "ωB97M-V": 2.4, "PBE0-D3(BJ)": 2.1, "r²SCAN-D4": 4.5, "LC-ωPBE-D3(BJ)": -0.7, "CCSD(T)": 0.8, "ωB97M-V in C-PCM": 4.2}], "agreement": {"margin": 4.0, "all methods": {"on_each_member's_sign": {"agree": 1, "disagree": 0, "too_close_to_tell": 1}, "on_each_pair's_order": {"agree": 1, "disagree": 0}}, "PBE0-D3(BJ) against ωB97M-V": {"on_each_member's_sign": {"agree": 1, "disagree": 0, "too_close_to_tell": 1}, "on_each_pair's_order": {"agree": 1, "disagree": 0}, "mean_difference": 0.8, "mean_absolute_difference_as_percent_of_the_mean_size": 6.4, "mean_absolute_difference_in_changes_between_members_as_percent_of_their_mean_size": 6.4}, "r²SCAN-D4 against ωB97M-V": {"on_each_member's_sign": {"agree": 1, "disagree": 0, "too_close_to_tell": 1}, "on_each_pair's_order": {"agree": 1, "disagree": 0}, "mean_difference": 0.4, "mean_absolute_difference_as_percent_of_the_mean_size": 9.9, "mean_absolute_difference_in_changes_between_members_as_percent_of_their_mean_size": 9.9}, "LC-ωPBE-D3(BJ) against ωB97M-V": {"on_each_member's_sign": {"agree": 1, "disagree": 0, "too_close_to_tell": 1}, "on_each_pair's_order": {"agree": 1, "disagree": 0}, "mean_difference": -0.95, "mean_absolute_difference_as_percent_of_the_mean_size": 12.5, "mean_absolute_difference_in_changes_between_members_as_percent_of_their_mean_size": 12.5}, "CCSD(T) against ωB97M-V": {"on_each_member's_sign": {"agree": 1, "disagree": 0, "too_close_to_tell": 1}, "on_each_pair's_order": {"agree": 1, "disagree": 0}, "mean_difference": -0.65, "mean_absolute_difference_as_percent_of_the_mean_size": 5.5, "mean_absolute_difference_in_changes_between_members_as_percent_of_their_mean_size": 5.5}, "ωB97M-V in C-PCM against ωB97M-V": {"on_each_member's_sign": {"agree": 1, "disagree": 0, "too_close_to_tell": 1}, "on_each_pair's_order": {"agree": 1, "disagree": 0}, "mean_difference": 2.35, "mean_absolute_difference_as_percent_of_the_mean_size": 13.6, "mean_absolute_difference_in_changes_between_members_as_percent_of_their_mean_size": 3.2}}}]}